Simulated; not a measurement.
{"formula": "Bi3TeCl7", "space_group": "P3m1", "property": "Bader charges", "method": {"name": "r²SCAN+rVV10, with Bader's analysis of the density", "program": "our DFT code", "known_error": "In our tests on over 100 crystals, our DFT code's and VASP's mean charges of an element differed by 0.01 e in the median, and by about 0.3 e at most, in perchlorates, where our DFT code's match a calculation with all the electrons."}, "notes": ["A Bader charge is not an oxidation state: in a salt it's usually smaller, and in an alloy it also counts how the atoms share the space.", "Our own script averages the atoms' charges, and gives any maximum of the density on a bond between two like atoms of a non-metal or metalloid to those atoms.", "The values leave out spin–orbit coupling.", "The remaining notes are on the crystal's structure and ground state.", "Without spin–orbit coupling, the gap in r²SCAN+rVV10 of a compound of Pb, Bi or Po can be far wider than the real one, as it is in PbTe and Bi₂Te₃.", "With spin–orbit coupling a gap in r²SCAN+rVV10 is usually too narrow, so it needn't be nearer the real one than the gap without."], "structure": {"cell": {"a": 8.133, "c": 6.244}, "sites": [["Bi", "3d", 0.165, 0.835, 0], ["Te", "1a", 0, 0, 0.3044], ["Cl", "1b", "1/3", "2/3", 0.7227], ["Cl", "3d", 0.4912, 0.5088, 0.2367], ["Cl", "3d", 0.8358, 0.1642, 0.7637]], "relaxed_in": "r²SCAN+rVV10", "starting_structure": "a calculated one, made by putting other elements into a structure from the Materials Project or the Crystallography Open Database and relaxing it with the learned potential PET-OMat"}, "values": {"mean_charges_e": {"Bi": 1.52, "Te": -0.38, "Cl": -0.6}, "mean_basin_volumes_Å3": {"Bi": 22.0, "Te": 42.7, "Cl": 34.2}}, "ground_state": {"method": "r²SCAN+rVV10", "program": "our DFT code", "energy_above_hull_meV_per_atom": 47, "magnetic_order": "none"}, "notes_on_the_results": {"notes": ["The basins leave out 3% of the cell, where the density is under 0.001 electrons per bohr³."]}, "run_times": {"this_property": ["Our DFT code, r²SCAN+rVV10 single point with Bader charges (11 atoms, 150 k-points): 37 s on 4 vCPUs (Intel Xeon)."]}}